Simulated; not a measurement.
{"formula": "C15H12O7", "space_group": "P-1", "property": "refractive index and optical absorption", "method": {"name": "r²SCAN+rVV10 by independent particles, moved to HSE06's gap, without excitons, local fields, phonons or spin–orbit coupling", "program": "dft", "known_error": "In our tests on three crystals of molecules or rare-gas atoms the refractive index was 6 to 9% too high, partly because their relaxed cells are denser than the measured ones."}, "notes": ["Local fields, which are strong in a molecule or a molecular ion, would lower the index most along its bonds, and can halve the birefringence, though they hardly changed a carbonate's.", "The onsets rest on HSE06's gap, which is too narrow in such crystals, and leave out excitons, which lower a real edge and so take back much of that error, or reverse it. In our two tests, that gap lay 0.3 and 0.4 eV above the measured edge of absorption.", "The remaining notes are on the crystal's structure and ground state.", "In a crystal of molecules, the gap in r²SCAN+rVV10 was typically 35 to 45% narrower than by G₀W₀ in our tests."], "values": {"refractive_index_at_long_wavelengths": 1.73, "electronic_permittivity": 3.01, "refractive_index_at_589_nm": 1.78, "refractive_index_at_589_nm_by_polarisation": {"at 35° from b": 1.57, "at 15° from c": 1.8, "nearly perpendicular to the bc plane": 1.95}, "birefringence_at_long_wavelengths": 0.331, "birefringence_at_589_nm": 0.384, "abbe_number": 19, "onset_of_direct_absorption_at_1_per_μm_eV": 3.53, "onset_above_band_gap_eV": 0.01, "onset_of_direct_absorption_at_10_per_μm_eV": 3.71, "direct_absorption_at_589_nm_per_μm": 0, "efficiency_of_an_ideal_solar_cell_0.5_μm_thick_by_direct_absorption_percent": 1.1}, "structure": {"cell": {"a": 7.791, "b": 8.003, "c": 11.033, "alpha": 70.59, "beta": 85.03, "gamma": 79}, "sites": [["C", "2i", -0.0013, 0.1653, 0.3206], ["C", "2i", 0.1134, 0.9721, 0.6434], ["C", "2i", 0.1654, 0.8881, 0.1212], ["C", "2i", 0.1647, 0.0854, 0.3167], ["C", "2i", 0.1709, 0.8879, 0.3524], ["C", "2i", 0.1878, 0.348, 0.9206], ["C", "2i", 0.2488, 0.6008, 0.3037], ["C", "2i", 0.2542, 0.8042, 0.2494], ["C", "2i", 0.2573, 0.36, 0.0283], ["C", "2i", 0.2692, 0.8211, 0.0202], ["C", "2i", 0.2907, 0.2814, 0.8314], ["C", "2i", 0.3649, 0.3294, 0.4614], ["C", "2i", 0.4356, 0.3021, 0.0499], ["C", "2i", 0.4548, 0.762, 0.0404], ["C", "2i", 0.4686, 0.2296, 0.8508], ["H", "2i", 0.0518, 0.6934, 0.6985], ["H", "2i", 0.0325, 0.8614, 0.128], ["H", "2i", 0.0489, 0.3906, 0.9047], ["H", "2i", 0.157, 0.0344, 0.0906], ["H", "2i", 0.177, 0.4114, 0.0973], ["H", "2i", 0.2422, 0.8161, 0.4416], ["H", "2i", 0.2318, 0.303, 0.4767], ["H", "2i", 0.2349, 0.2721, 0.7477], ["H", "2i", 0.281, 0.1461, 0.294], ["H", "2i", 0.3732, 0.744, 0.8434], ["H", "2i", 0.4273, 0.3002, 0.552], ["H", "2i", 0.4413, 0.2531, 0.4038], ["O", "2i", 0.0074, 0.137, 0.6263], ["O", "2i", 0.1464, 0.5306, 0.2691], ["O", "2i", 0.1983, 0.8206, 0.9242], ["O", "2i", 0.2696, 0.9596, 0.6268], ["O", "2i", 0.3636, 0.5198, 0.3955], ["O", "2i", 0.4315, 0.8326, 0.2381], ["O", "2i", 0.5001, 0.3065, 0.1568]], "relaxed_in": "r²SCAN+rVV10", "starting_structure": "a measured one from the Crystallography Open Database"}, "ground_state": {"method": "r²SCAN+rVV10", "program": "dft", "energy_above_hull_meV_per_atom": 251, "magnetic_order": "none"}, "notes_on_the_results": {"notes": ["Every transition is moved up by 0.79 eV, which makes the least direct gap 3.53 eV, as in HSE06. That is also its band gap, to within 0.02 eV.", "The transition across r²SCAN+rVV10's least direct gap, at Γ, is weak: its Kane energy 2|p|²/m is 0.32 eV, as a mean over polarisations. The first transition at that point whose mean Kane energy is 1 eV or more lies 2.21 eV higher.", "Some polarisation reaches 1 per μm at 3.53 eV, and each has done so by 4.28 eV. But they don't all reach it at once until 4.96 eV.", "Up to 11 eV, the mean ε₂, smoothed by 0.1 eV, has 6 peaks, of which the lowest in energy and the most prominent are 1.0 at 3.8 eV, 4.1 at 5.8 eV, 3.4 at 6.5 eV and 1.5 at 7.3 eV."]}, "run_times": {"this_property": ["HSE06 single point with band energies (68 atoms, 18 k-points, bands at 6 k-points): 57 s on 32 vCPUs (Intel Xeon).", "r²SCAN+rVV10 single point with independent-particle optics (68 atoms, 32 k-points, 272 bands, k·p interpolation between the k-points): 1.8 min on 16 vCPUs (Intel Xeon).", "r²SCAN+rVV10 single point with independent-particle optics (68 atoms, 32 k-points, 1 k-point for the optics, 94 empty bands): 74 s on 16 vCPUs (Intel Xeon).", "Together these used 79 vCPU-minutes."]}}